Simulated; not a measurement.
{"formula": "Ba2PH", "space_group": "P2_1/c", "property": "band gap under pressure", "method": {"name": "r²SCAN+rVV10, from cells of slightly less and more volume with the shape and atoms relaxed, at 0 K", "program": "dft", "known_error": "In our tests of r²SCAN on nine mostly stiff crystals without moments, the gap's dE/d ln V was on average 1.0 eV from the measured one and its dE/dP 7 meV per GPa, though a soft crystal's error per GPa can be many times that."}, "notes": ["The remaining notes are on the crystal's structure and ground state.", "The gap in r²SCAN+rVV10 is typically 20 to 30% too narrow, by our tests."], "caution": "Some of these results are doubtful; see the notes after them.", "structure": {"cell": {"a": 7.656, "b": 8.421, "c": 7.456, "beta": 103.88}, "sites": [["Ba", "4e", 0.0743, 0.1223, 0.2667], ["Ba", "4e", 0.4182, 0.7379, 0.4804], ["P", "4e", 0.2986, 0.0591, 0.6903], ["H", "4e", 0.1411, 0.6578, 0.6334]], "relaxed_in": "r²SCAN+rVV10", "starting_structure": "a guess, made by putting other elements into another crystal's structure, and relaxing or resizing it with learned potentials"}, "values": {"gap_slope_with_pressure_meV_per_GPa": -25.2, "gap_slope_with_log_volume_eV": 0.79, "least_direct_gap_slope_with_log_volume_eV": 0.79, "hydrostatic_bulk_modulus_GPa": 31.3}, "ground_state": {"method": "r²SCAN+rVV10", "program": "dft", "energy_above_hull_meV_per_atom": 9, "band_gap_eV": 1.41, "magnetic_order": "none"}, "notes_on_the_results": {"notes": ["With 2% less and more volume (steps of 0.02 in ln V), and the shape and atoms relaxed, the pressure changes by +0.64 and −0.61 GPa, which is a bulk modulus of 31.3 GPa. Each 1% of volume changes a by 0.49%, b by 0.10% and c by 0.45%, and the angles too.", "The r²SCAN+rVV10 gap changes by −14 meV when squeezed and by +18 meV when stretched, so dE/d ln V is 0.79 eV and dE/dP is −25.2 meV per GPa.", "The gap stays direct, so the least direct gap has nearly the same slope.", "A slope of under 1 eV in the volume is within the method's error, so even its sign is unsure."]}, "run_times": {"this_property": ["r²SCAN+rVV10 relaxation in a fixed cell, 9 runs (16 atoms, 90 k-points): from 8 s (1 step) to 35 s (3 steps) on 16 vCPUs (Intel Xeon), summing to 2.9 min.", "r²SCAN+rVV10 single point with band energies, 3 runs (16 atoms, 3×3×3 k-mesh): from 7 s (bands at 34 k-points) to 15 s (bands at 47 k-points) on 16 vCPUs (Intel Xeon), summing to 32 s.", "Together these used 55 vCPU-minutes."]}}